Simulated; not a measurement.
{"formula": "BaMnSi", "space_group": "Cmcm", "property": "magnetocrystalline anisotropy and orbital moments", "method": {"name": "r²SCAN with spin–orbit coupling, in the projected form, by second variation, summed by tetrahedra", "program": "dft", "known_error": "On 20 ferromagnetic metals in our tests, given their measured structures and orders, it had the measured easy direction for 16 and the anisotropy constant within a factor of two for 10, but another order can reverse its sign. r²SCAN has no unique form for spins that can tilt. On 60 random magnets with small cells, in the DFT code but with smearing, older PAW data and coarser k-meshes, the spin–orbit part in its multicollinear form, which we trust less, differed from the projected form's by a median of 21%, and had the other sign for 6. In the projected form, second variation came within 10% of self-consistent runs for 56 of the 58 of those that had both."}, "notes": ["In the calculated order, spins are opposed in all of the Mn–Mn pairs at 3.02 Å and in none at 4.26 Å. The real crystal's pattern can be another.", "The anisotropy is for 0 K, and includes the dipolar energy. We haven't tested the orbital moments against measurements.", "The remaining notes are on the crystal's structure and ground state.", "r²SCAN+rVV10 can give a metal moments that are too large, or that the real one lacks, and can choose the wrong order.", "r²SCAN's large moments on Mn made several metals' volumes over 5% too large in our tests."], "values": {"anisotropy_constant_MJ_per_m3": 0.28, "anisotropy_energy_meV_per_magnetic_atom": 0.16, "easy_axis": "b", "hard_axis": "a", "direction_is_clear_of_the_k_point_error": true, "orbital_moments_μB": {"spins along b": {"Mn": 0.005}, "spins along c": {"Mn": 0.007}}}, "structure": {"cell": {"a": 4.262, "b": 19.686, "c": 4.29}, "sites": [["Ba", "4c", 0, 0.1096, 0.25], ["Mn", "4c", 0, 0.7498, 0.25], ["Si", "4c", 0, 0.3171, 0.25]], "relaxed_in": "r²SCAN+rVV10", "starting_structure": "a calculated one from the Alexandria database"}, "ground_state": {"method": "r²SCAN+rVV10", "program": "dft", "energy_above_hull_meV_per_atom": 34, "magnetic_order": "antiferromagnetic"}, "notes_on_the_results": {"notes": ["Spin–orbit coupling is added to the collinear state by second variation. In r²SCAN the spin moments within atomic spheres are Mn ±3.66 μB.", "The easiest direction is b. Spins along c cost 0.158 meV per magnetic atom more, and along a, the hardest, 0.225. The barrier between the first two is K = 0.281 MJ/m³, to within about 0.033 from the k-points and how they are summed.", "In meV per magnetic atom, the energy along c less that along b is made of +0.110 from spin–orbit coupling in second variation with smearing, −0.007 from removing the smearing and +0.054 from the dipolar fields between the atoms (without a sample's shape). Half the change in each element's spin–orbit energy is Ba +0.036, Mn +0.064, Si +0.007. That splits what two elements cause together equally between them, and would add up to the first part if second order were exact.", "Orbital moments are means over a site's atoms, projected on orthogonalised (Löwdin) atomic orbitals, in second variation, and positive where parallel to the atom's spin.", "The dipolar part is summed over the spin density of the run without spin–orbit coupling. It leaves out each atom's field on itself, taking an atom to be all the points that lie nearest to it. With touching spheres as the atoms, it would be +0.055 meV per magnetic atom, in place of +0.054.", "In its projected form, r²SCAN sees the spin density only along the direction that is being tested, so a tilt of the spins away from that direction has no exchange field.", "The finest k-mesh has 5,400 points. The directions' energies are summed on it by tetrahedra, which have no smearing but converge more slowly with the k-mesh. The density, the spin and orbital moments and the elements' shares have a Gaussian smearing of 0.1 eV. The PAW data and the cutoff, of 528 eV, are the defaults of the DFT code.", "The remaining notes are on the crystal's structure and ground state.", "The crystal lies 34 meV per atom above another structure of this formula, one from our own calculations in space group P4/nmm."]}, "run_times": {"this_property": ["r²SCAN single point (6 atoms, 200 k-points, spin-polarised): 35 s on 4 vCPUs (Intel Xeon).", "NumPy and SciPy, dipolar sum over the spin density: 3 s on 4 vCPUs (Intel Xeon).", "r²SCAN single point with force-theorem magnetic anisotropy, continued from the converged state, 2 runs (6 atoms, 200 k-points, spin-polarised): 2.8 min (1,600-point k-mesh for the non-self-consistent bands) and 6.3 min (5,400-point k-mesh for the non-self-consistent bands) on 4 vCPUs (Intel Xeon).", "Together these used 39 vCPU-minutes."]}}